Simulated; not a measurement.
{"formula": "KSb3O4Br2", "space_group": "Amm2", "property": "spin–orbit splittings at the band edges", "method": {"name": "r²SCAN with spin–orbit coupling", "program": "dft", "known_error": "In our tests on 11 semiconductors with no atom heavier than tellurium, r²SCAN's split-off energies were typically 5% under the measured ones (in Carrier and Wei, arXiv:cond-mat/0403409), while its gaps are usually too narrow, and its spin splittings have had only one test against measurement (Sakano et al., arXiv:1205.3005)."}, "notes": ["The bands, and so the gap, were made self-consistent with spin–orbit coupling, with no atom moved.", "Coordinates of k are in the reciprocal axes of the conventional cell.", "The remaining notes are on the crystal's structure and ground state.", "The gap in r²SCAN is typically 20 to 30% too narrow, by our tests."], "structure": {"cell": {"a": 5.447, "b": 5.443, "c": 13.225}, "sites": [["K", "2a", 0, 0, 0], ["Sb", "2a", 0, 0, 0.284], ["Sb", "2b", 0.5, 0, 0.4389], ["Sb", "2b", 0.5, 0, 0.7815], ["O", "8f", 0.2633, 0.236, 0.3601], ["Br", "2a", 0, 0, 0.6387], ["Br", "2b", 0.5, 0, 0.1234]], "relaxed_in": "r²SCAN", "starting_structure": "a calculated one, made by putting other elements into a structure from the Materials Project or the Crystallography Open Database and relaxing it with the learned potential PET-OMat"}, "values": {"r²SCAN_gap_without_the_coupling_eV": 2.17, "r²SCAN_gap_with_the_coupling_eV": 2.09, "valence_top_at": "near k = (0.46, 0.36, 0.99)", "conduction_bottom_at": "near k = (0.03, 0.01, 0.99)", "valence_spin_splitting_meV": 15, "conduction_spin_splitting_meV": 44, "conduction_spin_splitting_coefficient_α_eV_Å": 0.61}, "ground_state": {"method": "r²SCAN", "program": "dft", "energy_above_hull_meV_per_atom": 54, "magnetic_order": "none"}, "notes_on_the_results": {"notes": ["Without the coupling, neither edge is a threefold level that lies clear of the other bands, so no split-off energy is given.", "Spins at the valence edge: the band's two branches lie 15 meV apart. The edge is a valley away from the k-points at which time reversal makes them meet, so it has no linear coefficient.", "Spins at the conduction edge: the band's two branches lie 44 meV apart. The edge lies 0.037 Å⁻¹ from the zone-boundary point k = (0, 0, 1), where time reversal makes them meet, and 9.9 meV lower than the band there. Near that point they part by 2αk, with a linear coefficient α of 0.61 eV Å along [1 0 0], 0.55 along [0 1 0], and next to nothing at right angles to both. The spins circle round the point at right angles to k, in Rashba's pattern. Their component along any one axis makes up at most 55% of their squared length, with each direction of k weighted by its splitting squared. Rashba's pattern makes up 100% of the spins' squared length, with the same weights."]}, "run_times": {"this_property": ["r²SCAN+SOC single point with band energies (10 atoms, 75 k-points, with a search for the band edges over many further k-points): 46 s on 16 vCPUs (Intel Xeon)."]}}